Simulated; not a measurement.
{"formula": "Tl4La3NpS8", "space_group": "R-3m", "property": "relaxed structure and formation energy", "method": {"name": "r²SCAN+rVV10", "program": "dft", "known_error": "On compounds of Pa to Cm in our tests, with or without rVV10, it missed over 50 measured formation enthalpies by 0.07 to 0.08 eV per atom and 147 volumes by 2.2% on average."}, "notes": ["A learned potential took the relaxation's first steps, and DFT finished it. No distortion of lower symmetry was looked for, except any that an order of spins or orbitals brings, so the crystal may be unstable against one.", "The values with spin–orbit coupling rest on a further run, with no atom moved and the spins started along c. All the others leave it out. With Pa to Cm we haven't tested the coupling's effect on the formation energy against measurement, and it can differ much between functionals and between programs.", "The hull is built from a list of measured and predicted phases of these elements, in the same method. Most of those were relaxed by a learned potential and then loosely by DFT, which in a few left the potential's cell as it was.", "In our tests the cohesive energies of Th to Cm missed by up to 1 eV per atom.", "Without spin–orbit coupling, which lowers free atoms of Tl, Pb, Bi and Po, the cohesive energy is too high.", "A label such as Tl1 counts that element's sites, in the structure's order.", "Our list of phases has no other structure of this formula, so none was compared.", "A partly filled 5f shell has several states in r²SCAN, and a calculation can end in one that is up to 0.1 eV per atom above the lowest, with another gap and another ranking of the magnetic orders.", "The moments on neptunium are the spins alone, without the orbital moment, which opposes the spin and is usually as large or larger. The real moments on neptunium, and their order, may be quite different, or they may vanish.", "Neptunium has no stable isotope, so this crystal is radioactive.", "Whether the band gap is direct is left open, since the calculated cell, of 32 atoms, is nearly 8 copies of a smaller one, whose bands it folds together. r²SCAN puts the filled 5f levels of neptunium too high and the empty ones too low, so the real gap may be much wider than r²SCAN's.", "With spin–orbit coupling a gap in r²SCAN+rVV10 is usually too narrow, so it needn't be nearer the real one than the gap without.", "r²SCAN+rVV10 can choose the wrong magnetic order, or give one to a crystal that really has none."], "caution": "Some of these results are doubtful; see the notes after them.", "values": {"formation_energy_eV_per_atom": -1.674, "energy_above_hull_meV_per_atom": 13, "cohesive_energy_eV_per_atom": 4.9, "band_gap_eV": 1.53, "density_g_per_cm3": 6.31, "volume_Å3_per_atom": 28.41, "magnetic_order": "antiferromagnetic", "kind_of_order_is_decided_in_this_method": true, "net_moment_μB_per_formula_unit": 0.0, "formation_energy_with_spin_orbit_eV_per_atom": -1.623, "band_gap_with_spin_orbit_eV": 1.26, "dimensions_of_bonding": 3, "is_polar": false, "nearest_neighbours_Å": {"Np–S": 2.83, "La–S": 2.88, "Tl–S": 3.24}, "neighbours": {"Tl1": "6 S at 3.30 Å [TlS₆ octahedron, angles 82 to 98°]", "Tl2": "6 S at 3.24 Å [TlS₆ octahedron, angles 79 to 101°]", "La": "6 S (2 at 2.88 and 4 at 2.89 Å) [LaS₆ octahedron, angles 84 to 96°]", "Np": "6 S at 2.83 Å [NpS₆ octahedron, angles 86 to 94°]", "S1": "3 La at 2.88 Å and 3 Tl at 3.24 Å", "S2": "1 Np at 2.83 Å, 2 La at 2.89 Å and 3 Tl (2 at 3.24 and 1 at 3.30 Å)"}, "lowest_mixture_of_other_formulas": [{"formula": "La2NpS5", "space_group": "Pnma", "share_of_atoms": 0.5, "formation_energy_eV_per_atom": -2.344, "structure_is_by_analogy": true}, {"formula": "Tl2S", "space_group": "P3", "share_of_atoms": 0.263, "formation_energy_eV_per_atom": -0.418, "structure_is_from": "the Materials Project"}, {"formula": "TlLa5S8", "space_group": "I-4", "share_of_atoms": 0.175, "formation_energy_eV_per_atom": -2.313, "structure_is_from": "the Materials Project"}, {"formula": "Tl", "share_of_atoms": 0.062}], "energy_above_that_mixture_meV_per_atom": 13}, "structure": {"cell": {"a": 8.442, "c": 22.092}, "sites": [["Tl", "3a", 0, 0, 0], ["Tl", "9e", 0.5, 0, 0], ["La", "9d", 0.5, 0, 0.5], ["Np", "3b", 0, 0, 0.5], ["S", "6c", 0, 0, 0.2364], ["S", "18h", 0.1634, 0.8366, 0.5687]], "relaxed_in": "r²SCAN+rVV10", "before_relaxation": {"source": "a calculated one from the Alexandria database", "space_group": "R-3m", "cell": {"a": 8.479, "c": 22.334}, "sites": [["Tl", "3a", 0, 0, 0], ["Tl", "9e", 0.5, 0, 0], ["La", "9d", 0.5, 0, 0.5], ["Np", "3b", 0, 0, 0.5], ["S", "6c", 0, 0, 0.2352], ["S", "18h", 0.1618, 0.8382, 0.5672]]}}, "notes_on_the_results": {"notes": ["Through its 6 S, Tl1 shares edges with 6 Tl and 6 La, and corners with 6 Np. Through its 6 S, Tl2 shares edges with 6 Tl, 4 La and 2 Np, and corners with 6 La. Through its 6 S, La shares edges with 6 Tl, 4 La and 2 Np, and corners with 6 Tl. Through its 6 S, Np shares edges with 6 Tl and 6 La, and corners with 6 Tl.", "The formation energy is relative to hcp Tl, double hcp La, α-Np and orthorhombic S₈.", "The spins lie 8.4 Å or more apart and hardly couple, so they would be paramagnetic at all but the lowest temperatures.", "Its band edges weren't searched for again with spin–orbit coupling, so its gap with that may be too wide."]}, "run_times": {"relaxation_and_ground_state": ["The learned potential PET-OMat, first guess at the structure, which DFT may not use (16 atoms): 6 s on 4 vCPUs (AMD EPYC).", "r²SCAN+rVV10 single point, 4 runs (16 atoms, spin-polarised): from 72 s (25 k-points, light settings) to 1.9 min (25 k-points) on 4 vCPUs (Intel Xeon), summing to 5.8 min.", "r²SCAN+rVV10 single point, 3 runs (32 atoms, spin-polarised, light settings): from 14 s to 43 s (both of those: 16 k-points) on 16 vCPUs, summing to 75 s.", "r²SCAN+rVV10 relaxation, 4 runs (spin-polarised): from 71 s (16 atoms, 128 k-points, 2 steps) to 2.2 min (32 atoms, 64 k-points, 2 steps) on 16 vCPUs, summing to 6.3 min.", "r²SCAN+rVV10 single point with band energies, 3 runs (32 atoms, spin-polarised): from 47 s (9 k-points, bands at 9 k-points) to 4.8 min (64 k-points, bands at 42 k-points) on 16 vCPUs, summing to 9.6 min.", "r²SCAN+rVV10+SOC single point with band energies (32 atoms, 9 k-points, bands at 9 k-points): 13 min on 16 vCPUs (Intel Xeon).", "Together these used 8.3 vCPU-hours."]}}